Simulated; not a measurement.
{"formula": "C5H4Cl2N2O", "space_group": "Pna2_1", "property": "effective masses", "method": {"name": "r²SCAN+rVV10 without spin–orbit coupling or phonons, as the bare bands' conductivity masses, averaged over each edge's carriers at 300 K", "program": "The DFT code and BoltzTraP2 26.3.1"}, "notes": ["A carrier's mass is the harmonic mean over directions.", "The distance to the next band is the least at one k-point, among the states within 0.1 eV of the edge.", "A density-of-states mass gives the effective density of states at 300 K, and can lie under the conductivity mass where a band isn't parabolic.", "Coordinates of k are in the reciprocal axes of the conventional cell.", "The remaining notes are on the crystal's structure and ground state.", "In a crystal of molecules, the gap in r²SCAN+rVV10 was typically 35 to 45% narrower than by G₀W₀ in our tests."], "values": {"electron_mass_mₑ": 13, "electron_masses_by_direction_mₑ": {"along a": 10, "along c": 13, "along b": 20}, "electron_density_of_states_mass_mₑ": 11, "effective_density_of_conduction_states_at_300_K_per_cm3": 9.8e+20, "conduction_bottom_at": "Γ", "distance_to_the_next_conduction_band_eV": 0.0, "hole_mass_mₑ": 5.4, "hole_masses_by_direction_mₑ": {"along a": 2.6, "along c": 6.8, "along b": 38}, "hole_density_of_states_mass_mₑ": 10, "effective_density_of_valence_states_at_300_K_per_cm3": 8.4e+20, "valence_top_at": "near k = (0, 0.18, 0)", "distance_to_the_next_valence_band_eV": 0.0}, "structure": {"cell": {"a": 13.671, "b": 3.749, "c": 12.997}, "sites": [["C", "4a", 0.0564, 0.0697, 0], ["C", "4a", 0.109, 0.1835, 0.2403], ["C", "4a", 0.1587, 0.1407, 0.1469], ["C", "4a", 0.2333, 0.9317, 0.3282], ["C", "4a", 0.249, 0.9683, 0.1561], ["H", "4a", 0.0014, 0.9573, 0.0513], ["H", "4a", 0.0222, 0.2525, 0.9459], ["H", "4a", 0.0945, 0.8577, 0.9588], ["H", "4a", 0.2359, 0.3553, 0.9019], ["O", "4a", 0.1267, 0.2792, 0.0576], ["N", "4a", 0.1453, 0.0836, 0.33], ["N", "4a", 0.2135, 0.364, 0.7449], ["Cl", "4a", 0.005, 0.6218, 0.7396], ["Cl", "4a", 0.1848, 0.3825, 0.5462]], "relaxed_in": "r²SCAN+rVV10", "starting_structure": "a measured one from the Crystallography Open Database"}, "ground_state": {"method": "r²SCAN+rVV10", "program": "dft", "energy_above_hull_meV_per_atom": 336, "magnetic_order": "none"}, "notes_on_the_results": {"notes": ["The valence band comes within 0.02 eV of its top at Γ too.", "The remaining notes are on the crystal's structure and ground state.", "Another structure of this formula, a measured one (COD 2224353) in space group Cmce, made of separate C₅H₄ON₂Cl₂ molecules whose atoms are bonded differently, lies 11 meV per atom below the crystal."], "on_the_method": {"known_error": "We have no test on crystals of molecules or on bands as narrow as its electrons' and holes', whose masses depend strongly on the functional, and whose real carriers often hop as small polarons."}}, "run_times": {"this_property": ["r²SCAN+rVV10 single point with band energies, 6 runs (56 atoms, 20 k-points): from 11 s (bands at 1 k-point) to 4.0 min (bands at 320 k-points) on 16 vCPUs, summing to 9.0 min.", "BoltzTraP2, band interpolation and Boltzmann transport (56 atoms, 16 bands, 412 irreducible k-points): 6 s on 4 vCPUs (AMD EPYC).", "Together these used 2.4 vCPU-hours."]}}